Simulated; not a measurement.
{"formula": "MnNi2Cu", "space_group": "I-4m2", "property": "electric field gradients and quadrupole couplings", "method": {"name": "r²SCAN", "program": "our DFT code", "known_error": "In our tests on 74 crystals, none a known magnet or with a U, 83 quadrupole couplings lay typically 10% from the measured ones, but small ones can be far off, and in four salts with nearly degenerate d orbitals Fe's Mössbauer splittings were mostly 1.6 to 3 times too large."}, "notes": ["The gradients are for atoms at rest. Vzz is the tensor's principal value of largest size. A coupling is the size of eQVzz/h, for the isotope's tabulated quadrupole moment Q (Stone, IAEA, INDC(NDS)-0833, 2021). A site's number counts its element's sites in the structure's order.", "The remaining notes are on the crystal's structure and ground state.", "r²SCAN can give a metal moments that are too large, or that the real one lacks, and can choose the wrong order."], "caution": "Some of these results are doubtful; see the notes after them.", "structure": {"cell": {"a": 3.537, "c": 7.307}, "sites": [["Mn", "2a", 0, 0, 0], ["Ni", "2b", 0, 0, 0.5], ["Ni", "2c", 0, 0.5, 0.25], ["Cu", "2d", 0, 0.5, 0.75]], "relaxed_in": "r²SCAN", "starting_structure": "a calculated one from the Alexandria database"}, "values": {"sites": {"Mn": {"Vzz_1e21_V_per_m2": 0.81, "asymmetry": 0.0, "isotope": "55Mn", "quadrupole_coupling_size_MHz": 6.48, "highest_NQR_line_MHz": 1.94}, "Ni1": {"Vzz_1e21_V_per_m2": -3.13, "asymmetry": 0.0, "isotope": "61Ni", "quadrupole_coupling_size_MHz": 12.3, "highest_NQR_line_MHz": 6.14}, "Ni2": {"Vzz_1e21_V_per_m2": -1.7, "asymmetry": 0.32, "isotope": "61Ni", "quadrupole_coupling_size_MHz": 6.65, "highest_NQR_line_MHz": 3.38}, "Cu": {"Vzz_1e21_V_per_m2": -0.57, "asymmetry": 0.34, "Vzz_axis": "at right angles to c", "isotope": "63Cu", "quadrupole_coupling_size_MHz": 3.02, "highest_NQR_line_MHz": 1.54}}}, "ground_state": {"method": "r²SCAN", "program": "our DFT code", "energy_above_hull_meV_per_atom": 77, "magnetic_order": "ferrimagnetic"}, "notes_on_the_results": {"notes": ["By Löwdin's projections, Cu's d orbitals hold 9.73 electrons, and dxy + dx²−y² − (dxz + dyz)/2 − dz² is −0.01, with z along the axis of Vzz. These counts move charge from anions to cations, so they compare only between sites with like neighbours, and to about 0.03 electron. A positive imbalance makes Vzz more positive, but uneven p orbitals, which aren't counted, often outweigh it.", "The gradient at Ni1 and Ni2 is less sure than the known error says. In our repeats of gradients over 0.3 × 10²¹ V/m² that passed our other checks, our DFT code's and VASP's sizes differed by over a quarter at 17 of 48 sites of Ni and 12 of 44 of Ir, against 4% of all others.", "At Mn, Ni1 and Ni2, a coarser mesh of k-points may change the gradient by up to a quarter, or by 0.04 × 10²¹ V/m² where it is small.", "The gradients are those of the magnetic state, whose order, uneven filling of the orbitals or slight distortion can give a site a gradient or an asymmetry that the structure's symmetry forbids. Where it makes a site's atoms differ, the largest is given. Vzz runs from +0.34 to +0.81 at Mn and from −3.13 to −0.54 at Ni1. An NQR line leaves out the hyperfine field of that order, which would split it.", "The remaining notes are on the crystal's structure and ground state.", "Another structure of this formula, one from Alexandria in space group P4/mmm, lies 35 meV per atom below the crystal."]}, "run_times": {"this_property": ["Our DFT code, r²SCAN single point with electric field gradients, 2 runs (8 atoms, spin-polarised): 3.1 min (1,944 k-points) and 5.0 min (4,096 k-points) on 16 vCPUs (Intel Xeon).", "Our DFT code, r²SCAN single point (8 atoms, 968 k-points, spin-polarised): 6.2 min on 4 vCPUs (Intel Xeon).", "Together these used 2.6 vCPU-hours."]}}